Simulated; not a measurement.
{"material": "amorphous SiO₂/largely crystalline HfO₂ with an oxide layer of Ge, at 10.9×10¹⁴ cations/cm²", "family": "thinner and thicker dipole layers between amorphous silica and largely crystalline hafnia", "design": {"dopant": "Ge", "codopant": null, "share": 50, "cations": 12}, "added_cations_1e14_per_cm2": {"Ge": 10.88}, "method": "Learned potentials made this structure. NEP89 quenched the two films, and PET-MAD relaxed them, and then, with every mass set to 25 u, melted the middle of the stack at 5000 K, held it at 3200 K for 4.5 ps, cooled it to 1400 K in 9 ps and then to 100 K, and relaxed it. r²SCAN at 500 eV (PAW, Γ point, dipole correction) then relaxed it for up to 12 steps, towards 0.12 eV/Å. Atoms tagged 0 stayed where the potentials put them, and those tagged 2 moved as one body. The undoped stacks' and crystalline oxides' values were calculated beforehand in the DFT code, with the same PAW files. A threshold shift is the vacuum step of a blank, which is the same stack with a layer of HfO₂, less this stack's. The blank's layer has as many cations as this one. What HSE06 adds to the blank is taken from a blank with eight. No cell was tested for whether bonds still join the silica to the hafnia.", "check_against_measurements": "At this dose the method failed its check. With La, Al and Y, mean shifts from the blank were 0.37 V off, where predicting no shift gives 0.29, though the three came out in the measured order. From the stack with no layer, which wasn't the check's zero, they were 0.20 V off. The measured values were interpolated or scaled from other doses, and the other elements and quantities are unchecked at this one. No measured shift was compared for Ge.", "limits": "There is no silicon channel, gate metal or fixed charge, and the layer was put at the interface by hand. The potentials have no explicit long-range electrostatics. PET-MAD's energies favour large dipoles more than r²SCAN's do, so it probably exaggerates differences between layers. The slab's free faces can set its gap. The melt's height is fixed by an assumed volume for each oxide, which the added thickness mostly repeats.", "note": "This is one small glass. Its step scatters from glass to glass by 0.6 to 1.2 V, depending on the layer, so only the mean of many is a prediction. A state's shares are as the DFT code divides it among the atoms, and another division would give other shares.", "zero_of_the_shifts": "The blank only adds HfO₂ to HfO₂, which should shift nothing, yet its vacuum step lies 0.41 ± 0.05 V from that of the stack with no layer, for an unknown cause. So the zero of these shifts is unsure by about that much, and those from the blank were mostly more negative than the measured ones. This layer's mean shift is negative from the blank and positive from the stack with no layer, so the calculation doesn't show which way it moves a threshold.", "threshold_shift_of_all_cells_V": {"mean": -0.323, "standard_error": 0.074, "cells": 127, "mean_from_the_stack_with_no_layer": 0.088}, "r2SCAN": {"vacuum_step_hafnia_less_silica_eV": -1.236, "slab_gap_eV": 3.731, "highest_filled_state_shares": {"Si": 0.0, "O": 0.95, "Hf": 0.03, "Ge": 0.01}, "lowest_empty_state_shares": {"Si": 0.02, "O": 0.61, "Hf": 0.1, "Ge": 0.28}, "threshold_shift_V": -0.079, "largest_force_left_eV_per_angstrom": 0.066, "dopants": {"Ge": {"effective_coordination_number": 4.41, "oxygen_bond_angstrom": 1.782, "share_of_its_oxygens_on_Si": 0.25, "share_of_its_oxygens_on_Hf": 0.6}}, "Si_O_Si_bridges": 41, "oxygens_on_one_Si": 14, "O_O_bonds": 0}, "structure_from_the_learned_potentials": {"cell_angstrom": [10.5, 10.5, 30.0], "elements": "Si Si Si Si O Si O O O O O O O O Si O Si O O O O Si Si O Si O Si Si O Si O Si O O Si O O Si Si O Si O O O Si O Si O O O O O O O O Si O O O Si O O O O O O Si O O O Si O O O O Hf Hf Hf O O Hf O Hf O Hf O O Hf O O Hf Hf O O Hf Hf O O Hf Hf O O O O Hf O O Hf O Hf O O Hf O O O O O O O Hf O O O O Hf Hf O O O O O Hf Hf O O O O O O O O Hf Hf Ge O O O O Ge O O Ge O Ge Ge Ge O Ge Ge Ge O Ge O O O O O Ge O O O O O O O Ge O O O", "tags": "101101010100101010011001100100000010100100011100110111110010110101011110122222222111122111122121111111221112212121212212111211212211122212122222111111111111111111111111111111111111", "positions_angstrom": [[6.226, 9.036, 13.261], [0.029, 0.477, 6.046], [6.294, 3.787, 13.215], [1.843, 0.678, 9.71], [0.359, 4.674, 5.406], [7.108, 2.677, 10.638], [9.82, 3.483, 7.428], [4.945, 2.926, 12.941], [0.684, 6.24, 7.616], [2.813, 0.248, 12.731], [0.181, 1.954, 5.394], [3.672, 9.9, 7.698], [0.177, 7.017, 10.093], [10.15, 7.222, 5.417], [4.617, 3.886, 9.322], [7.643, 7.976, 5.495], [10.449, 5.822, 9.01], [6.54, 6.491, 7.293], [8.519, 3.264, 5.126], [7.156, 9.244, 11.927], [1.415, 8.567, 11.91], [5.299, 6.483, 8.305], [2.772, 0.63, 7.096], [5.14, 7.824, 13.103], [8.081, 10.347, 11.173], [7.267, 3.893, 7.348], [9.726, 9.904, 8.566], [5.045, 6.413, 13.932], [4.418, 3.445, 7.797], [9.18, 8.419, 5.922], [9.658, 9.838, 5.246], [4.358, 3.107, 6.226], [4.987, 6.878, 5.214], [2.139, 1.494, 8.324], [1.693, 3.561, 10.587], [1.559, 10.446, 6.254], [7.17, 8.494, 14.45], [0.732, 6.16, 5.986], [6.57, 6.749, 5.705], [4.997, 8.018, 8.991], [3.713, 6.039, 5.877], [9.44, 8.628, 7.541], [3.912, 6.239, 7.481], [5.626, 2.889, 10.051], [3.678, 9.022, 9.064], [2.51, 6.35, 11.268], [8.556, 4.02, 8.303], [9.779, 0.637, 7.49], [0.838, 6.173, 13.639], [9.0, 2.83, 16.402], [2.232, 6.563, 5.484], [7.352, 3.466, 12.028], [5.36, 5.343, 9.43], [2.859, 1.952, 14.992], [8.28, 3.13, 9.615], [1.323, 2.382, 15.207], [7.074, 5.351, 5.055], [8.817, 5.601, 8.626], [9.359, 0.368, 12.049], [9.993, 3.36, 5.817], [0.603, 4.468, 9.74], [3.203, 10.293, 10.081], [3.708, 4.437, 5.529], [0.631, 10.102, 9.414], [3.584, 1.677, 6.138], [1.747, 3.937, 12.189], [7.146, 3.866, 5.723], [3.17, 3.845, 10.002], [2.44, 8.02, 9.351], [8.59, 9.84, 9.713], [1.615, 7.561, 10.658], [5.812, 2.971, 5.493], [6.025, 10.403, 19.37], [0.714, 6.66, 24.892], [7.717, 6.659, 24.885], [4.217, 0.041, 23.415], [5.966, 2.705, 24.515], [7.716, 0.042, 23.416], [5.966, 4.176, 23.123], [9.468, 6.704, 22.93], [9.465, 2.705, 24.522], [5.389, 6.524, 15.506], [4.144, 1.296, 13.661], [1.365, 6.001, 19.1], [0.805, 9.758, 19.492], [5.968, 6.703, 22.93], [9.467, 4.176, 23.131], [5.471, 5.974, 17.395], [9.316, 7.653, 18.585], [4.166, 4.247, 17.64], [4.093, 9.608, 19.432], [7.717, 5.29, 23.412], [7.712, 3.853, 24.943], [0.784, 5.562, 21.345], [0.717, 5.292, 23.418], [2.302, 5.158, 17.54], [0.456, 2.887, 20.887], [4.271, 5.386, 21.303], [9.367, 1.421, 20.662], [2.414, 1.838, 20.811], [1.074, 8.84, 17.286], [7.121, 1.099, 10.904], [2.463, 1.456, 22.933], [2.465, 9.429, 23.131], [7.592, 9.097, 18.989], [0.787, 0.385, 21.246], [4.413, 8.075, 20.843], [0.714, 0.043, 23.418], [5.968, 1.453, 22.932], [5.93, 6.734, 20.694], [2.462, 6.707, 22.934], [0.466, 6.128, 16.566], [4.216, 5.291, 23.414], [0.3, 2.135, 13.936], [4.218, 6.658, 24.888], [7.666, 7.92, 20.74], [9.465, 9.427, 23.126], [4.217, 3.85, 24.941], [4.183, 0.371, 21.277], [5.967, 9.425, 23.126], [6.023, 1.332, 20.894], [2.5, 3.771, 19.886], [7.657, 5.482, 21.309], [0.716, 1.41, 24.893], [9.397, 5.103, 19.696], [9.449, 6.917, 20.794], [2.466, 2.704, 24.518], [8.725, 2.728, 19.029], [7.715, 9.101, 24.943], [0.713, 9.102, 24.944], [3.563, 5.725, 13.82], [9.436, 8.07, 15.653], [2.487, 6.921, 20.678], [2.465, 7.955, 24.519], [4.217, 9.1, 24.942], [0.716, 3.853, 24.945], [9.252, 9.984, 19.686], [7.716, 1.41, 24.892], [0.538, 8.114, 20.845], [4.215, 1.408, 24.887], [2.466, 4.177, 23.129], [9.466, 1.456, 22.936], [5.967, 7.953, 24.515], [9.465, 7.954, 24.516], [1.928, 9.397, 13.363], [8.586, 0.404, 14.802], [7.173, 5.014, 17.006], [3.858, 6.055, 19.087], [0.104, 1.199, 18.892], [7.85, 4.152, 19.977], [4.601, 2.685, 20.281], [9.01, 5.034, 14.745], [8.225, 9.341, 15.51], [2.801, 8.72, 14.754], [7.954, 4.058, 15.797], [10.238, 7.65, 17.117], [4.274, 4.328, 19.684], [6.172, 4.851, 19.427], [0.654, 4.402, 19.909], [0.178, 5.325, 14.995], [2.224, 5.518, 12.758], [6.155, 7.478, 18.667], [9.9, 0.651, 13.683], [2.568, 0.504, 19.335], [5.531, 10.42, 13.725], [7.528, 2.792, 21.056], [0.665, 3.824, 18.134], [6.832, 3.314, 14.683], [10.128, 2.414, 17.704], [3.05, 6.794, 16.72], [1.371, 4.058, 15.464], [0.771, 1.659, 16.517], [7.712, 0.319, 21.367], [0.469, 9.865, 14.157], [2.43, 8.469, 19.421], [6.059, 5.38, 13.203], [2.744, 8.517, 16.512], [7.667, 9.618, 17.106], [3.935, 9.398, 17.387], [1.409, 1.94, 10.647]]}, "structure_after_r2SCAN": {"cell_angstrom": [10.5, 10.5, 30.0], "elements": "Si Si Si Si O Si O O O O O O O O Si O Si O O O O Si Si O Si O Si Si O Si O Si O O Si O O Si Si O Si O O O Si O Si O O O O O O O O Si O O O Si O O O O O O Si O O O Si O O O O Hf Hf Hf O O Hf O Hf O Hf O O Hf O O Hf Hf O O Hf Hf O O Hf Hf O O O O Hf O O Hf O Hf O O Hf O O O O O O O Hf O O O O Hf Hf O O O O O Hf Hf O O O O O O O O Hf Hf Ge O O O O Ge O O Ge O Ge Ge Ge O Ge Ge Ge O Ge O O O O O Ge O O O O O O O Ge O O O", "tags": "101101010100101010011001100100000010100100011100110111110010110101011110122222222111122111122121111111221112212121212212111211212211122212122222111111111111111111111111111111111111", "positions_angstrom": [[6.096, 8.97, 13.165], [0.029, 0.477, 6.046], [6.154, 3.716, 13.145], [1.837, 0.669, 9.707], [0.359, 4.674, 5.406], [7.08, 2.644, 10.607], [9.82, 3.483, 7.428], [4.802, 2.873, 12.822], [0.684, 6.24, 7.616], [2.664, 0.242, 12.706], [0.181, 1.954, 5.394], [3.672, 9.9, 7.698], [0.151, 7.02, 10.065], [10.15, 7.222, 5.417], [4.597, 3.89, 9.318], [7.643, 7.976, 5.495], [10.441, 5.817, 8.996], [6.54, 6.491, 7.293], [8.519, 3.264, 5.126], [7.04, 9.197, 11.844], [1.338, 8.551, 11.867], [5.299, 6.483, 8.305], [2.772, 0.63, 7.096], [5.017, 7.75, 13.006], [8.005, 10.291, 11.124], [7.267, 3.893, 7.348], [9.726, 9.904, 8.566], [4.932, 6.354, 13.865], [4.418, 3.445, 7.797], [9.18, 8.419, 5.922], [9.658, 9.838, 5.246], [4.358, 3.107, 6.226], [4.987, 6.878, 5.214], [2.139, 1.494, 8.324], [1.667, 3.548, 10.562], [1.559, 10.446, 6.254], [7.02, 8.425, 14.362], [0.732, 6.16, 5.986], [6.57, 6.749, 5.705], [4.991, 8.018, 8.994], [3.713, 6.039, 5.877], [9.44, 8.628, 7.541], [3.912, 6.239, 7.481], [5.604, 2.878, 10.026], [3.669, 9.015, 9.059], [2.46, 6.34, 11.261], [8.556, 4.02, 8.303], [9.779, 0.637, 7.49], [0.701, 6.113, 13.587], [8.807, 2.677, 16.293], [2.232, 6.563, 5.484], [7.28, 3.39, 12.026], [5.346, 5.342, 9.43], [2.754, 1.895, 14.954], [8.268, 3.134, 9.618], [1.205, 2.301, 15.129], [7.074, 5.351, 5.055], [8.817, 5.601, 8.626], [9.27, 0.287, 12.02], [9.993, 3.36, 5.817], [0.589, 4.46, 9.715], [3.195, 10.281, 10.081], [3.708, 4.437, 5.529], [0.623, 10.097, 9.413], [3.584, 1.677, 6.138], [1.678, 3.913, 12.161], [7.146, 3.866, 5.723], [3.151, 3.846, 10.002], [2.432, 8.011, 9.34], [8.566, 9.804, 9.681], [1.584, 7.549, 10.629], [5.812, 2.971, 5.493], [5.824, 10.282, 19.267], [0.517, 6.531, 24.785], [7.52, 6.531, 24.778], [4.02, -0.088, 23.307], [5.769, 2.577, 24.408], [7.52, -0.086, 23.309], [5.77, 4.047, 23.015], [9.272, 6.576, 22.822], [9.269, 2.576, 24.414], [5.272, 6.47, 15.436], [4.032, 1.262, 13.607], [1.178, 5.886, 18.997], [0.614, 9.632, 19.407], [5.771, 6.575, 22.822], [9.27, 4.048, 23.024], [5.303, 5.858, 17.308], [9.142, 7.522, 18.504], [4.001, 4.127, 17.547], [3.896, 9.489, 19.343], [7.52, 5.162, 23.305], [7.516, 3.724, 24.835], [0.603, 5.425, 21.24], [0.52, 5.164, 23.31], [2.122, 5.027, 17.452], [0.271, 2.748, 20.762], [4.08, 5.246, 21.193], [9.169, 1.296, 20.55], [2.236, 1.716, 20.703], [0.91, 8.701, 17.185], [7.082, 1.062, 10.825], [2.266, 1.328, 22.825], [2.268, 9.3, 23.024], [7.393, 8.986, 18.924], [0.603, 0.263, 21.14], [4.228, 7.938, 20.737], [0.518, -0.086, 23.311], [5.771, 1.324, 22.825], [5.746, 6.6, 20.599], [2.266, 6.578, 22.827], [0.274, 6.0, 16.486], [4.02, 5.163, 23.306], [0.197, 2.038, 13.85], [4.021, 6.529, 24.78], [7.478, 7.779, 20.648], [9.269, 9.299, 23.019], [4.02, 3.722, 24.833], [3.986, 0.245, 21.174], [5.77, 9.296, 23.018], [5.827, 1.212, 20.792], [2.311, 3.65, 19.773], [7.462, 5.341, 21.202], [0.519, 1.282, 24.786], [9.214, 4.963, 19.614], [9.264, 6.783, 20.687], [2.269, 2.576, 24.411], [8.529, 2.603, 18.92], [7.518, 8.973, 24.835], [0.516, 8.974, 24.836], [3.452, 5.663, 13.797], [9.255, 7.952, 15.578], [2.291, 6.802, 20.578], [2.268, 7.827, 24.412], [4.02, 8.971, 24.834], [0.52, 3.724, 24.838], [9.064, 9.843, 19.611], [7.52, 1.281, 24.784], [0.356, 7.969, 20.755], [4.019, 1.28, 24.78], [2.27, 4.049, 23.022], [9.269, 1.327, 22.828], [5.77, 7.825, 24.408], [9.268, 7.825, 24.408], [1.82, 9.357, 13.329], [8.448, 0.3, 14.743], [7.019, 4.901, 16.925], [3.673, 5.944, 18.982], [-0.109, 1.049, 18.767], [7.661, 4.02, 19.866], [4.405, 2.56, 20.172], [8.853, 4.89, 14.652], [8.066, 9.241, 15.45], [2.69, 8.622, 14.679], [7.787, 3.938, 15.72], [10.062, 7.524, 17.035], [4.089, 4.211, 19.57], [5.988, 4.72, 19.322], [0.47, 4.275, 19.802], [0.013, 5.223, 14.901], [2.119, 5.495, 12.73], [5.987, 7.351, 18.573], [9.783, 0.555, 13.658], [2.375, 0.392, 19.226], [5.385, 10.35, 13.61], [7.343, 2.656, 20.951], [0.463, 3.707, 18.029], [6.624, 3.224, 14.629], [9.947, 2.289, 17.595], [2.872, 6.65, 16.61], [1.228, 3.973, 15.363], [0.622, 1.57, 16.418], [7.504, 0.18, 21.253], [0.352, 9.771, 14.134], [2.238, 8.356, 19.336], [5.935, 5.311, 13.132], [2.576, 8.377, 16.43], [7.508, 9.521, 17.04], [3.765, 9.253, 17.304], [1.39, 1.931, 10.628]]}, "run_times": ["melt and quench of 2 cells with the learned potential PET-MAD, 64 runs (180 atoms): 3,212 to 9,440 s each on 4 vCPUs (AMD EPYC, Intel Xeon).", "r²SCAN relaxation, 128 runs (180 atoms): 86 to 940 s each on 16 vCPUs (AMD EPYC, Intel Xeon).", "HSE06 single point, 4 runs (180 atoms): 495 to 1,134 s each on 16 vCPUs (AMD EPYC)."]}